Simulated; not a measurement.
{"formula": "GdRu2P2", "space_group": "I4/mmm", "property": "Bader charges", "method": {"name": "r²SCAN, with Bader's analysis of the density", "program": "our DFT code", "known_error": "In our tests on over 100 crystals, our DFT code's and VASP's mean charges of an element differed by 0.01 e in the median, and by about 0.3 e at most, in perchlorates, where our DFT code's match a calculation with all the electrons."}, "notes": ["A Bader charge is not an oxidation state: in a salt it's usually smaller, and in an alloy it also counts how the atoms share the space.", "Our own script averages the atoms' charges, and gives any maximum of the density on a bond between two like atoms of a non-metal or metalloid to those atoms.", "Electrons between the atoms, as in an electride, count as an atom's unless the density has a maximum there.", "The remaining notes are on the crystal's structure and ground state.", "r²SCAN can choose the wrong magnetic order in a metal."], "structure": {"cell": {"a": 4.037, "c": 9.676}, "sites": [["Gd", "2a", 0, 0, 0], ["Ru", "4d", 0, 0.5, 0.25], ["P", "4e", 0, 0, 0.3724]], "relaxed_in": "r²SCAN", "starting_structure": "a calculated one from the Materials Project"}, "values": {"mean_charges_e": {"Gd": 1.62, "Ru": -0.29, "P": -0.52}, "mean_basin_volumes_Å3": {"Gd": 16.1, "Ru": 15.9, "P": 15.4}}, "ground_state": {"method": "r²SCAN", "program": "our DFT code", "energy_above_hull_meV_per_atom": 0, "magnetic_order": "antiferromagnetic"}, "run_times": {"this_property": ["Our DFT code, r²SCAN single point with Bader charges (10 atoms, 576 k-points, spin-polarised): 21 s on 16 vCPUs (AMD EPYC)."]}}